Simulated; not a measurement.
{"formula": "Ag2WO4", "space_group": "Fd-3m", "property": "effective masses", "method": {"name": "r²SCAN without spin–orbit coupling or phonons, as the bare bands' conductivity masses, averaged over each edge's carriers at 300 K", "program": "The DFT code and BoltzTraP2 26.3.1", "known_error": "We have no test on bands as narrow as its holes', whose masses depend strongly on the functional, and whose real carriers often hop as small polarons, while in our tests the electrons' masses of 12 semiconductors were 8% off HSE06's."}, "notes": ["The distance to the next band is the least at one k-point, among the states within 0.1 eV of the edge.", "Spin–orbit coupling on its heavy atoms can change the masses markedly.", "Spin–orbit coupling splits a degenerate valence top, and in our tests on nine cubic crystals made the holes' density-of-states mass 1.8 times lighter.", "The remaining notes are on the crystal's structure and ground state.", "r²SCAN puts Cu's and Ag's filled d levels too high, so such a compound's gap is typically 0.8 to 1.5 eV too narrow, and can close."], "caution": "The crystal's structure or ground state is in some doubt; see the notes after the results.", "structure": {"origin_choice": 2, "cell": {"a": 9.345}, "sites": [["Ag", "16c", 0, 0, 0], ["W", "8b", 0.375, 0.375, 0.375], ["O", "32e", 0.2646, 0.2646, 0.2646]], "relaxed_in": "r²SCAN", "starting_structure": "a calculated one from the Open Quantum Materials Database"}, "values": {"electron_mass_mₑ": 0.66, "electron_density_of_states_mass_mₑ": 0.65, "effective_density_of_conduction_states_at_300_K_per_cm3": 1.3e+19, "conduction_bottom_at": "Γ", "distance_to_the_next_conduction_band_eV": 1.56, "hole_mass_mₑ": 3.7, "hole_density_of_states_mass_mₑ": 6.9, "effective_density_of_valence_states_at_300_K_per_cm3": 4.5e+20, "valence_top_at": "Γ", "distance_to_the_next_valence_band_eV": 0.0}, "ground_state": {"method": "r²SCAN", "program": "dft", "energy_above_hull_meV_per_atom": 16, "magnetic_order": "none"}, "notes_on_the_results": {"notes": ["Three bands meet at the valence top, to within 5 meV.", "The remaining notes are on the crystal's structure and ground state.", "The crystal lies 16 meV per atom above another structure of this formula, one from the Materials Project in space group Pnnm."]}, "run_times": {"this_property": ["r²SCAN single point with band energies, 2 runs (14 atoms, 4×4×4 k-mesh): 9 s (bands at 20 k-points) and 12 s (bands at 29 k-points) on 4 vCPUs (AMD EPYC).", "r²SCAN single point with band energies, 3 runs (14 atoms, 4×4×4 k-mesh): from 9 s (bands at 89 k-points) to 17 s (bands at 320 k-points) on 16 vCPUs (AMD EPYC), summing to 36 s.", "BoltzTraP2, band interpolation and Boltzmann transport (14 atoms, 6 bands, 114 irreducible k-points): 5 s on 4 vCPUs (AMD EPYC).", "Together these used 11 vCPU-minutes."]}}